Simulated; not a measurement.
{"formula": "BaSrPtAu", "space_group": "P3m1", "property": "orbital make-up of the electronic states", "method": {"name": "r²SCAN, with Löwdin's projections of the states", "program": "our DFT code", "known_error": "In our tests on 61 crystals, our DFT code and VASP agreed within 0.05 eV on a centre and 1 point on a share nine times in ten, but another choice of orbitals often changes a share by 10 to 60% of itself, and typically moves a centre by 0.1 eV, or by 0.3 for an early metal's d and 0.7 for a metal's p."}, "notes": ["Our DFT code projects the states on free atoms' orbitals, made orthogonal by Löwdin's method, and our own script averages over energy, so counts and shares are approximate.", "A shell's centre is the mean energy of the middle 80% of its filled states, over all its element's atoms, and its marks are the means around their 10% and 90% points. Its count includes its share of the bonds, so a formally empty shell has one too.", "Energies are from the Fermi level, and states are counted down to −12 eV, or −17 for Ba 5p. A shell may have gaps between its marks, so its centre is a mean and needn't be a level. Weight in a distant band can pull a mark far out, and the centre too.", "Densities of states are of both spins, and are converged to about 5%, except beside narrow peaks and in dips. Those at the Fermi level are averaged over about 0.1 eV, so beside a steep edge they take in its tail.", "The rest of the states lies in shells that aren't named, such as most elements' outer s, or in no orbital, as between the atoms. Most metals' empty p shells aren't projected on, so their neighbours' counts and shares take in part of that weight.", "The empty d shells of Ba and Sr are projected on for the shares, and not for the counts.", "The d shells of Ba and Sr are wide enough to take in part of the neighbours' states, so their weight at the Fermi level can be too high.", "These states are calculated without spin–orbit coupling, which would split Au 5d, Ba 5p and Pt 5d."], "values": {"filled_shells": {"Ba 5p": {"electrons_per_atom": 6.0, "centre_eV": -13.93, "lower_mark_eV": -14.0, "upper_mark_eV": -13.7}, "Pt 5d": {"electrons_per_atom": 9.4, "centre_eV": -2.78, "lower_mark_eV": -3.9, "upper_mark_eV": -2.1}, "Au 5d": {"electrons_per_atom": 9.8, "centre_eV": -4.76, "lower_mark_eV": -5.2, "upper_mark_eV": -3.8}}, "states_at_the_fermi_level_per_eV_per_atom": 0.41, "mean_states_per_eV_per_atom_in_ranges_from_the_fermi_level": {"−1.5 to 0 eV": 0.34, "−0.3 to 0 eV": 0.52, "0 to 0.3 eV": 0.39, "0 to 1.5 eV": 0.71}, "shares_at_the_fermi_level_percent": {"Ba 5d": 32, "Sr 4d": 19, "Pt 5d": 7, "Au 5d": 3, "the rest": 39}, "states_at_the_fermi_level_per_eV_per_atom_of_its_element": {"Ba 5d": 0.53, "Sr 4d": 0.31, "Pt 5d": 0.12, "Au 5d": 0.045}}, "structure": {"cell": {"a": 5.077, "c": 5.518}, "sites": [["Ba", "1a", 0, 0, 0], ["Sr", "1b", "1/3", "2/3", 0.4659], ["Pt", "1c", "2/3", "1/3", 0.2359], ["Au", "1c", "2/3", "1/3", 0.728]], "relaxed_in": "r²SCAN", "starting_structure": "a calculated one from the Alexandria database"}, "ground_state": {"method": "r²SCAN", "program": "our DFT code", "energy_above_hull_meV_per_atom": 43, "magnetic_order": "none"}, "notes_on_the_results": {"notes": ["Within 1.5 eV of the Fermi level the density of states, per eV and atom and averaged over about 0.1 eV, is highest (1.82) at +1.45 eV. Within 1.5 eV of the Fermi level it is lowest (0.12) at the lower end of that range."]}, "run_times": {"this_property": ["Our DFT code, r²SCAN single point with density of states, 2 runs (4 atoms, 448 k-points, 2,700-point k-mesh for the density of states): 53 to 54 s each on 4 vCPUs (AMD EPYC).", "Of these, the runs added for the analysis of the shells (methods run: r²SCAN) used 3.6 vCPU-minutes.", "Of these, the runs added for the analysis of the Fermi level (methods run: r²SCAN) used 3.5 vCPU-minutes.", "A calculation may also rest on runs that weren't added for it."]}}